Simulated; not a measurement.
{"material": "amorphous SiO₂/largely crystalline HfO₂ with an oxide layer of 75% La and 25% Nb", "family": "dipole layers between amorphous silica and largely crystalline hafnia", "design": {"dopant": "Nb", "codopant": "La", "share": 75}, "added_cations_1e14_per_cm2": {"La": 5.44, "Nb": 1.81}, "method": "Learned potentials made this structure. NEP89 quenched the two films, and PET-MAD relaxed them, and then, with every mass set to 25 u, melted the middle of the stack at 5000 K, held it at 3200 K for 4.5 ps, cooled it to 1400 K in 9 ps and then to 100 K, and relaxed it. r²SCAN at 500 eV (PAW, Γ point, dipole correction) then relaxed it for up to 12 steps, towards 0.12 eV/Å. Atoms tagged 0 stayed where the potentials put them, and those tagged 2 moved as one body. The undoped stacks' and crystalline oxides' values were calculated beforehand in the DFT code, with the same PAW files. A threshold shift is the vacuum step of a blank, which is the same stack with a layer of HfO₂, less this stack's.", "check_against_measurements": "This method missed its check: for six elements, differences between mean shifts were 0.32 V off, where 0.25 was allowed and predicting no change gives 0.44. That supports a large change's direction, and not its size. The other quantities are unchecked. No measured shift was compared for Nb.", "limits": "There is no silicon channel, gate metal or fixed charge, and the layer was put at the interface by hand. The potentials have no explicit long-range electrostatics. PET-MAD's energies favour large dipoles more than r²SCAN's do, so it probably exaggerates differences between layers. The slab's free faces can set its gap. The melt's height is fixed by an assumed volume for each oxide, which the added thickness mostly repeats.", "note": "This is one small glass. Its step scatters from glass to glass by 0.6 to 1.2 V, depending on the layer, so only the mean of many is a prediction. A state's shares are as the DFT code divides it among the atoms, and another division would give other shares.", "zero_of_the_shifts": "The blank only adds HfO₂ to HfO₂, which should shift nothing, yet its vacuum step lies 0.26 ± 0.05 V from that of the stack with no layer, for an unknown cause. So the zero of these shifts is unsure by about that much, and those from the blank were mostly more negative than the measured ones.", "threshold_shift_of_all_cells_V": {"mean": -0.548, "standard_error": 0.065, "cells": 128, "mean_from_the_stack_with_no_layer": -0.283}, "r2SCAN": {"vacuum_step_hafnia_less_silica_eV": -0.774, "slab_gap_eV": 3.82, "highest_filled_state_shares": {"O": 0.95, "Si": 0.0, "Hf": 0.04, "Nb": 0.0, "La": 0.0}, "lowest_empty_state_shares": {"O": 0.33, "Si": 0.0, "Hf": 0.05, "Nb": 0.6, "La": 0.03}, "threshold_shift_V": -1.225, "largest_force_left_eV_per_angstrom": 0.116, "dopants": {"La": {"effective_coordination_number": 4.69, "oxygen_bond_angstrom": 2.379, "share_of_its_oxygens_on_Si": 0.41, "share_of_its_oxygens_on_Hf": 0.55}, "Nb": {"effective_coordination_number": 5.0, "oxygen_bond_angstrom": 1.946, "share_of_its_oxygens_on_Si": 0.09, "share_of_its_oxygens_on_Hf": 0.73}}, "Si_O_Si_bridges": 43, "oxygens_on_one_Si": 10, "O_O_bonds": 0}, "HSE06_on_that_structure": {"vacuum_step_hafnia_less_silica_eV": -0.837, "slab_gap_eV": 4.974}, "structure_from_the_learned_potentials": {"cell_angstrom": [10.5, 10.5, 29.0], "elements": "O O O O Si O O Si O O O Si O O Si O O Si O O O O O O O O O O Si O Si O Si O O Si O Si O O O O Si O Si O O Si O O Si Si Si O O Si O O O O O Si Si O Si Si O Si Si Si O O O O O O O O O O O Hf Hf O Hf Hf O O O O O O O O O O O O O Hf O Hf O Hf O O O Hf O O O O Hf O O O O O Hf O Hf O Hf Hf Hf Hf Hf Hf Hf Hf O O O Hf Hf O O Hf O O O Hf O Hf O Nb O O La O O La La O O La O O Nb O La O La O O O", "tags": "1011110101001111001100110100100110001000100101010101011100000001010010011121111122212121112221212222221212111222111122121121111121221222222211121111111111111111111111", "positions_angstrom": [[1.108, 2.043, 9.573], [8.316, 8.392, 5.181], [4.766, 3.392, 11.329], [5.726, 1.083, 14.965], [1.049, 9.266, 10.895], [1.635, 1.011, 14.338], [6.318, 6.711, 5.002], [2.499, 0.269, 13.21], [1.421, 1.264, 5.256], [5.266, 1.112, 10.22], [6.534, 1.057, 5.681], [5.37, 5.598, 5.694], [0.771, 9.952, 9.462], [4.27, 5.321, 9.508], [8.905, 7.589, 10.594], [0.382, 4.02, 11.51], [9.181, 1.003, 5.322], [1.27, 0.757, 8.553], [2.307, 8.145, 10.897], [9.615, 1.903, 11.477], [0.269, 9.429, 5.457], [5.67, 9.144, 5.489], [8.054, 7.247, 11.912], [3.208, 7.53, 8.569], [2.613, 5.385, 7.297], [5.851, 5.776, 11.654], [7.86, 4.992, 7.858], [8.038, 2.604, 7.039], [4.511, 4.988, 11.127], [3.978, 0.631, 5.457], [2.709, 4.539, 5.913], [9.276, 6.218, 9.794], [3.474, 8.506, 9.804], [3.137, 3.019, 6.21], [5.168, 0.045, 7.754], [8.206, 8.943, 8.081], [10.315, 8.207, 11.213], [0.126, 0.5, 5.84], [1.202, 4.577, 5.32], [2.591, 0.856, 7.626], [3.336, 9.503, 13.769], [9.595, 8.329, 7.502], [6.825, 8.054, 5.763], [5.095, 8.836, 9.936], [2.78, 1.459, 6.125], [3.205, 10.114, 9.55], [8.992, 4.563, 5.519], [7.106, 6.091, 12.641], [10.44, 6.802, 5.528], [6.275, 1.532, 12.525], [10.389, 5.257, 6.001], [6.954, 0.92, 13.888], [3.793, 6.082, 8.138], [8.032, 4.754, 12.759], [9.417, 3.556, 9.448], [4.926, 1.82, 11.669], [3.939, 5.173, 5.025], [8.042, 10.459, 7.516], [7.034, 8.044, 7.392], [0.086, 0.824, 7.452], [4.993, 6.322, 7.094], [9.786, 8.22, 5.887], [7.77, 4.099, 6.509], [8.212, 8.728, 9.677], [9.235, 4.966, 8.728], [4.816, 10.388, 9.317], [6.305, 4.276, 5.85], [5.329, 0.082, 6.131], [10.466, 2.817, 10.456], [7.97, 1.132, 6.404], [10.423, 5.112, 7.636], [4.382, 7.129, 16.475], [2.299, 5.387, 18.162], [9.914, 3.491, 20.162], [5.803, 7.086, 23.944], [7.564, 8.787, 18.225], [2.516, 1.823, 18.516], [4.682, 3.604, 20.342], [2.361, 8.801, 18.246], [1.941, 3.655, 20.094], [8.565, 1.835, 22.181], [1.845, 8.832, 23.57], [4.432, 0.083, 22.471], [7.792, 1.894, 18.37], [9.679, 3.585, 22.471], [0.952, 5.436, 19.886], [5.844, 5.329, 21.988], [4.744, 7.054, 20.25], [4.879, 8.884, 18.384], [7.59, 5.185, 18.323], [8.245, 7.081, 23.996], [2.993, 0.082, 23.994], [3.316, 5.333, 22.182], [7.3, 0.067, 19.987], [0.552, 7.084, 23.942], [10.125, 5.48, 18.39], [5.803, 3.582, 23.946], [0.595, 8.831, 21.985], [2.993, 3.582, 23.998], [1.845, 5.332, 23.57], [8.244, 0.082, 23.994], [7.097, 8.831, 23.571], [0.034, 3.787, 14.333], [1.846, 1.83, 23.57], [9.994, 7.082, 20.361], [0.594, 5.333, 21.984], [7.279, 7.042, 20.046], [6.209, 8.823, 19.852], [2.08, 7.079, 20.058], [3.316, 1.834, 22.182], [8.567, 8.832, 22.181], [8.565, 5.333, 22.18], [3.625, 7.113, 18.44], [4.896, 5.264, 18.328], [3.972, 0.367, 16.668], [10.1, 8.715, 18.384], [8.244, 3.584, 23.998], [5.843, 1.824, 21.988], [0.935, 8.778, 19.879], [0.593, 1.824, 21.986], [0.952, 1.756, 19.874], [2.012, 0.002, 20.141], [7.096, 1.831, 23.572], [6.259, 1.82, 19.922], [3.48, 10.469, 18.64], [8.767, 7.114, 18.606], [8.863, 10.457, 18.472], [6.139, 5.295, 19.922], [4.43, 3.584, 22.474], [3.418, 3.68, 18.67], [2.993, 7.082, 23.996], [5.844, 8.83, 21.988], [8.713, 6.833, 16.475], [9.682, 0.083, 22.469], [7.096, 5.332, 23.572], [3.316, 8.832, 22.181], [0.553, 3.584, 23.94], [4.431, 7.084, 22.471], [5.803, 0.084, 23.944], [0.552, 0.083, 23.942], [8.339, 1.79, 14.111], [9.254, 3.23, 12.969], [7.268, 3.573, 20.158], [9.682, 7.083, 22.469], [3.426, 3.321, 16.466], [8.745, 3.554, 18.587], [6.155, 3.488, 15.945], [0.214, 6.9, 14.272], [6.296, 5.701, 16.253], [9.329, 3.617, 16.803], [3.241, 5.48, 11.972], [8.91, 8.455, 14.86], [10.491, 1.63, 15.803], [3.583, 1.239, 12.376], [10.319, 1.579, 18.224], [0.236, 5.43, 16.075], [4.756, 0.188, 20.268], [9.193, 10.317, 16.368], [4.873, 2.208, 16.352], [7.178, 9.818, 13.996], [4.837, 9.184, 15.344], [9.974, 0.056, 20.286], [1.155, 6.057, 12.336], [5.103, 2.162, 18.256], [6.781, 6.71, 14.102], [1.355, 10.248, 12.104]]}, "structure_after_r2SCAN": {"cell_angstrom": [10.5, 10.5, 29.0], "elements": "O O O O Si O O Si O O O Si O O Si O O Si O O O O O O O O O O Si O Si O Si O O Si O Si O O O O Si O Si O O Si O O Si Si Si O O Si O O O O O Si Si O Si Si O Si Si Si O O O O O O O O O O O Hf Hf O Hf Hf O O O O O O O O O O O O O Hf O Hf O Hf O O O Hf O O O O Hf O O O O O Hf O Hf O Hf Hf Hf Hf Hf Hf Hf Hf O O O Hf Hf O O Hf O O O Hf O Hf O Nb O O La O O La La O O La O O Nb O La O La O O O", "tags": "1011110101001111001100110100100110001000100101010101011100000001010010011121111122212121112221212222221212111222111122121121111121221222222211121111111111111111111111", "positions_angstrom": [[1.122, 2.052, 9.538], [8.316, 8.392, 5.181], [4.972, 3.368, 11.204], [6.017, 0.632, 14.774], [1.119, 9.27, 10.867], [2.036, 0.91, 14.273], [6.318, 6.711, 5.002], [2.752, 0.2, 13.045], [1.421, 1.264, 5.256], [5.489, 1.062, 10.152], [6.534, 1.057, 5.681], [5.37, 5.598, 5.694], [0.831, 9.926, 9.422], [4.287, 5.293, 9.464], [8.972, 7.602, 10.578], [0.358, 4.009, 11.401], [9.181, 1.003, 5.322], [1.27, 0.757, 8.553], [2.354, 8.127, 10.858], [9.601, 1.858, 11.382], [0.269, 9.429, 5.457], [5.67, 9.144, 5.489], [8.178, 7.194, 11.906], [3.225, 7.539, 8.552], [2.613, 5.385, 7.297], [5.987, 5.776, 11.472], [7.86, 4.992, 7.858], [8.038, 2.604, 7.039], [4.642, 4.947, 11.046], [3.978, 0.631, 5.457], [2.709, 4.539, 5.913], [9.322, 6.228, 9.771], [3.53, 8.507, 9.789], [3.137, 3.019, 6.21], [5.168, 0.045, 7.754], [8.206, 8.943, 8.081], [10.375, 8.229, 11.182], [0.126, 0.5, 5.84], [1.202, 4.577, 5.32], [2.591, 0.856, 7.626], [3.576, 9.36, 13.39], [9.595, 8.329, 7.502], [6.825, 8.054, 5.763], [5.158, 8.788, 9.894], [2.78, 1.459, 6.125], [3.29, 10.128, 9.584], [8.992, 4.563, 5.519], [7.141, 6.089, 12.562], [10.44, 6.802, 5.528], [6.505, 1.57, 12.435], [10.389, 5.257, 6.001], [7.216, 0.726, 13.666], [3.793, 6.082, 8.138], [8.007, 4.744, 12.869], [9.381, 3.53, 9.395], [5.154, 1.808, 11.576], [3.939, 5.173, 5.025], [8.042, 10.459, 7.516], [7.034, 8.044, 7.392], [0.086, 0.824, 7.452], [4.993, 6.322, 7.094], [9.786, 8.22, 5.887], [7.77, 4.099, 6.509], [8.235, 8.726, 9.677], [9.235, 4.966, 8.728], [4.901, 10.356, 9.319], [6.305, 4.276, 5.85], [5.329, 0.082, 6.131], [10.446, 2.795, 10.389], [7.97, 1.132, 6.404], [10.423, 5.112, 7.636], [4.516, 6.791, 16.125], [2.438, 5.08, 17.784], [10.122, 3.161, 19.838], [6.021, 6.766, 23.582], [7.745, 8.496, 17.869], [2.752, 1.492, 18.198], [4.891, 3.276, 19.972], [2.524, 8.474, 17.874], [2.143, 3.348, 19.726], [8.783, 1.514, 21.82], [2.063, 8.511, 23.208], [4.65, -0.238, 22.109], [8.0, 1.598, 18.045], [9.897, 3.264, 22.109], [1.152, 5.124, 19.546], [6.061, 5.009, 21.626], [4.939, 6.733, 19.897], [5.058, 8.543, 18.022], [7.733, 4.866, 17.978], [8.462, 6.76, 23.634], [3.211, -0.238, 23.633], [3.534, 5.012, 21.821], [7.502, -0.239, 19.643], [0.77, 6.764, 23.58], [10.254, 5.132, 18.112], [6.021, 3.262, 23.584], [0.813, 8.51, 21.623], [3.211, 3.262, 23.636], [2.062, 5.012, 23.208], [8.462, -0.239, 23.632], [7.315, 8.511, 23.21], [0.169, 3.594, 14.12], [2.063, 1.51, 23.208], [10.196, 6.778, 20.004], [0.811, 5.012, 21.622], [7.461, 6.737, 19.693], [6.396, 8.525, 19.489], [2.281, 6.764, 19.703], [3.534, 1.513, 21.82], [8.785, 8.511, 21.819], [8.782, 5.013, 21.818], [3.798, 6.798, 18.085], [5.056, 4.961, 17.975], [4.146, 0.035, 16.323], [10.279, 8.395, 18.018], [8.462, 3.263, 23.636], [6.061, 1.504, 21.626], [1.12, 8.458, 19.514], [0.811, 1.503, 21.624], [1.181, 1.43, 19.531], [2.221, -0.339, 19.791], [7.314, 1.51, 23.21], [6.456, 1.517, 19.554], [3.661, 10.119, 18.275], [8.933, 6.818, 18.266], [9.055, 10.168, 18.147], [6.312, 4.99, 19.568], [4.648, 3.263, 22.112], [3.603, 3.367, 18.297], [3.211, 6.762, 23.634], [6.062, 8.51, 21.626], [8.884, 6.498, 16.164], [9.9, -0.237, 22.107], [7.314, 5.012, 23.21], [3.534, 8.512, 21.819], [0.771, 3.264, 23.578], [4.649, 6.764, 22.11], [6.021, -0.237, 23.582], [0.77, -0.238, 23.58], [8.542, 1.652, 13.999], [9.251, 3.179, 12.883], [7.468, 3.272, 19.827], [9.899, 6.763, 22.107], [3.545, 3.014, 16.15], [8.929, 3.28, 18.297], [6.198, 3.151, 15.401], [0.43, 6.74, 14.078], [6.412, 5.311, 15.908], [9.496, 3.326, 16.509], [3.421, 5.403, 11.966], [9.079, 8.246, 14.64], [10.68, 1.404, 15.524], [3.804, 1.218, 12.244], [10.543, 1.252, 17.898], [0.444, 5.178, 15.843], [4.97, -0.124, 19.884], [9.366, 10.063, 16.052], [4.975, 1.862, 15.986], [7.58, 9.674, 13.503], [5.046, 8.788, 14.963], [10.187, -0.27, 19.934], [1.304, 5.998, 12.163], [5.342, 1.913, 17.852], [6.676, 6.773, 13.954], [1.48, 10.298, 12.018]]}, "run_times": ["melt and quench of 2 cells with the learned potential PET-MAD, 64 runs (166 atoms): 2,450 to 6,468 s each on 4 vCPUs (AMD EPYC, Intel Xeon).", "r²SCAN relaxation, 128 runs (166 atoms): 124 to 1,191 s each on 16 vCPUs (AMD EPYC, Intel Xeon).", "HSE06 single point, 4 runs (166 atoms): 526 to 824 s each on 16 vCPUs (AMD EPYC, Intel Xeon)."]}